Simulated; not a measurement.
{"formula": "Na3CeU2Se6", "space_group": "C2/m", "property": "refractive index and optical absorption", "method": {"name": "r²SCAN+rVV10 by independent particles, moved to HSE06's gap, without excitons, local fields, phonons or spin–orbit coupling", "program": "dft", "known_error": "In our test on PbTe, whose gap spin–orbit coupling nearly closes, this method falsely made it a solar cell of 28% efficiency."}, "notes": ["Spin–orbit coupling, which is left out, splits a partly filled f shell, and may change the gap and this spectrum markedly.", "The onsets share the error of HSE06's gap. We have no test on such magnets, and in our tests on four magnetic dioxides of actinides HSE06 missed the measured gap by 0.3 eV on average.", "Coordinates of k are in the reciprocal axes of the conventional cell.", "The remaining notes are on the crystal's structure and ground state.", "r²SCAN leaves the 4f electron of trivalent Ce at the Fermi level, which can make an insulator a metal. A partly filled 4f shell has several states in r²SCAN, and a calculation can end in one that is up to 0.1 eV per atom above the lowest.", "A partly filled 5f shell has several states in r²SCAN, and a calculation can end in one that is up to 0.1 eV per atom above the lowest, with another gap and another ranking of the magnetic orders.", "The ground state's moments on uranium are the spins alone, without the orbital moments that spin–orbit coupling brings. The real moments on uranium, and their order, may be quite different, or they may vanish.", "r²SCAN puts the filled 5f levels of uranium too high and the empty ones too low, so the real gap may be much wider than r²SCAN's.", "The ground state's two gaps alone don't show whether spin–orbit coupling has inverted the bands.", "With spin–orbit coupling a gap in r²SCAN+rVV10 is usually too narrow, unless the bands are inverted, so it needn't be nearer the real one than the gap without.", "r²SCAN+rVV10 can choose the wrong magnetic order, or give one to a crystal that really has none."], "caution": "Some of these results are doubtful; see the notes after them.", "values": {"refractive_index_at_long_wavelengths": 2.93, "electronic_permittivity": 8.59, "refractive_index_at_589_nm": 2.08, "refractive_index_at_589_nm_by_polarisation": {"at 32° from b": 1.94, "at 32° from a": 1.96, "perpendicular to the ab plane": 2.39}, "birefringence_at_long_wavelengths": 0.832, "birefringence_at_589_nm": 0.446, "abbe_number": null, "onset_of_direct_absorption_at_1_per_μm_eV": 0.9, "onset_above_band_gap_eV": 0.05, "onset_of_direct_absorption_at_10_per_μm_eV": 1.05, "direct_absorption_at_589_nm_per_μm": 11, "efficiency_of_an_ideal_solar_cell_0.5_μm_thick_by_direct_absorption_percent": 26.8}, "structure": {"cell": {"a": 7.368, "b": 12.763, "c": 7.298, "beta": 109.67}, "sites": [["Na", "2a", 0, 0, 0], ["Na", "4g", 0, 0.334, 0], ["Ce", "2d", 0, 0.5, 0.5], ["U", "4h", 0, 0.167, 0.5], ["Se", "4i", 0.2434, 0, 0.7404], ["Se", "8j", 0.2484, 0.3317, 0.7403]], "relaxed_in": "r²SCAN+rVV10", "starting_structure": "a calculated one from the Alexandria database"}, "ground_state": {"method": "r²SCAN+rVV10", "program": "dft", "energy_above_hull_meV_per_atom": 0, "magnetic_order": "ferromagnetic", "kind_of_order_is_decided_in_this_method": false}, "notes_on_the_results": {"notes": ["Spin–orbit coupling takes much of r²SCAN+rVV10's gap, so this spectrum, which lacks it, may be far from the real one.", "Every transition is moved up by 0.68 eV, which makes the least direct gap 0.90 eV, as in HSE06. The band gap in HSE06 is 0.85 eV, and without phonons nothing is absorbed between the two.", "The transition across r²SCAN+rVV10's least direct gap, at the zone-boundary point k = (0, 1, 0), is weak: its Kane energy 2|p|²/m is 0.41 eV, as a mean over polarisations. The first transition at that point whose mean Kane energy is 1 eV or more lies 2.74 eV higher.", "The polarisations' onsets lie close together: their spread, from where one reaches 1 per μm to where all do, is 0.06 eV.", "Up to 8 eV, the mean ε₂, smoothed by 0.1 eV, has peaks of 8.0 at 1.5 eV, 6.6 at 4.5 eV and 9.7 at 7.6 eV.", "Light of 589 nm lies above the direct gap, so the index there is the real part of a complex one, which we haven't tested and which can change fast with the wavelength. The mean index rises by 0.0442 from 656 to 486 nm, for an Abbe number of 24.7, which doesn't count, since the crystal absorbs at or near those wavelengths.", "Sunlight (AM1.5G) offers 52.3 mA/cm² above the band gap of 0.85 eV, of which a film 500 nm thick on a mirror, with no reflection at its front, absorbs 51.8 by direct transitions. With only the radiative loss of a perfect absorber with that gap, a film's efficiency would be 26.8%. That is as uncertain as the absorption near the edge.", "The shift exceeds the gap that it corrects, so the strength of the absorption near the edge is uncertain. Where that absorption is strong, the index is uncertain too, even at long wavelengths. In a magnet one shift for all transitions is crude, and those within an ion's own shell, which colour many such crystals, are missing. Its magnetic order, with its orbitals, has less symmetry than the given structure, and so adds to any difference between polarisations. Domains, or warmth, would average that part out. With uranium, spin–orbit coupling could lower the edge by anything from almost nothing to about 1.2 eV, and no value from this spectrum is corrected for that. If p, d or f levels of uranium form a band edge, spin–orbit coupling mixes them, which can brighten a weak or forbidden transition, though not one that parity forbids. r²SCAN+rVV10 misplaces the f levels of Ce and uranium, so the transitions from or to them are unreliable.", "The remaining notes are on the crystal's structure and ground state.", "The magnetic order is undecided, since an order that lay near or below parallel spins in rougher runs has no final run on this structure."]}, "run_times": {"this_property": ["HSE06 single point with band energies, with its SCF unconverged, 2 runs (12 atoms, 3×3×3 k-mesh, bands at 9 k-points, spin-polarised): 2.0 to 4.0 min each on 16 vCPUs (Intel Xeon).", "PBEsol+U single point, 2 runs (12 atoms, 8 k-points, spin-polarised): 31 s to 4.6 min each on 4 vCPUs (Intel Xeon).", "PBEsol+U search for the lowest filling of the orbitals (12 atoms, 8 k-points, spin-polarised, light settings): 4.0 min on 4 vCPUs (Intel Xeon).", "HSE06 single point with band energies, 2 runs (12 atoms, 3×3×3 k-mesh, spin-polarised): 12 min (bands at 8 k-points) and 19 min (bands at 9 k-points) on 16 vCPUs (Intel Xeon).", "r²SCAN+rVV10 single point with independent-particle optics, with its SCF unconverged, 2 runs (12 atoms, 5×5×5 k-mesh, 95 empty bands, spin-polarised): 4.9 to 11 min each on 16 vCPUs (Intel Xeon).", "r²SCAN+rVV10 single point with independent-particle optics (12 atoms, 5×5×5 k-mesh, 95 empty bands, k·p interpolation between the k-points, spin-polarised): 26 min on 32 vCPUs (Intel Xeon).", "r²SCAN+rVV10 single point with independent-particle optics (12 atoms, 5×5×5 k-mesh, 1 k-point for the optics, 52 empty bands, spin-polarised): 11 min on 16 vCPUs (Intel Xeon).", "Together these used 31 vCPU-hours."]}}